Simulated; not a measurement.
{"formula": "Cs3YAc2S6", "space_group": "C2/m", "property": "orbital make-up of the electronic states", "method": {"name": "r²SCAN+rVV10, with Löwdin's projections of the states", "program": "our DFT code", "known_error": "In our tests on 61 crystals, our DFT code and VASP agreed within 0.05 eV on a centre and 1 point on a share nine times in ten, but another choice of orbitals often changes a share by 10 to 60% of itself, and typically moves a centre by 0.1 eV, or by 0.3 for an early metal's d and 0.7 for a metal's p."}, "notes": ["Our DFT code projects the states on free atoms' orbitals, made orthogonal by Löwdin's method, and our own script averages over energy, so counts and shares are approximate.", "A shell's centre is the mean energy of the middle 80% of its filled states, over all its element's atoms, and its marks are the means around their 10% and 90% points. Its count includes its share of the bonds, so a formally empty shell has one too.", "Energies are from the valence-band top, and states are counted down to −12 eV, or −17 for Cs 5p, Y 4d, Ac 6d and S 3p. A shell may have gaps between its marks, so its centre is a mean and needn't be a level. Weight in a distant band can pull a mark far out, and the centre too.", "The shares of the highest filled and the lowest empty state are means over any states that are degenerate with them. Those within 0.3 eV can differ, since a flatter band nearby can outweigh that state.", "The rest of the states lies in shells that aren't named, such as most elements' outer s, or in no orbital, as between the atoms. Most metals' empty p shells aren't projected on, so their neighbours' counts and shares take in part of that weight.", "The empty d shell of Cs isn't projected on, so the other atoms' shares take in part of that weight.", "The d shells of Y and Ac are wide enough to take in part of the neighbours' states, so their weight in the filled states can be too high.", "The f shell of Ac is empty in the free atom, so its count is mixed in from other states, and its weight in the filled states depends much on the projection.", "These states are calculated without spin–orbit coupling, which would split Cs 5p.", "The remaining notes are on the crystal's structure and ground state.", "The gap in r²SCAN+rVV10 is typically 20 to 30% too narrow, by our tests."], "values": {"filled_shells": {"Cs 5p": {"electrons_per_atom": 5.9, "centre_eV": -7.58, "lower_mark_eV": -8.0, "upper_mark_eV": -7.4}, "Y 4d": {"electrons_per_atom": 1.7, "centre_eV": null, "lower_mark_eV": null, "upper_mark_eV": -0.7}, "Ac 6d": {"electrons_per_atom": 1.7, "centre_eV": null, "lower_mark_eV": null, "upper_mark_eV": -0.6}, "Ac 5f": {"electrons_per_atom": 0.5, "centre_eV": -2.01, "lower_mark_eV": -10.3, "upper_mark_eV": -0.1}, "S 3p": {"electrons_per_atom": 4.9, "centre_eV": -0.93, "lower_mark_eV": -1.9, "upper_mark_eV": -0.2}}, "shares_within_0.3_eV_of_the_valence_band_top_percent": {"S 3p": 89, "Ac 5f": 4, "Ac 6d": 2, "the rest": 5}, "shares_within_0.3_eV_of_the_conduction_band_bottom_percent": {"Ac 6d": 44, "Y 4d": 17, "S 3p": 6, "Ac 5f": 1, "the rest": 32}, "shares_of_the_highest_filled_state_percent": {"S 3p": 90, "Ac 5f": 7, "the rest": 2}, "shares_of_the_lowest_empty_state_percent": {"Ac 6d": 45, "Y 4d": 18, "S 3p": 5, "the rest": 33}}, "structure": {"cell": {"a": 7.489, "b": 12.966, "c": 8.43, "beta": 107.23}, "sites": [["Cs", "2a", 0, 0, 0], ["Cs", "4g", 0, 0.3312, 0], ["Y", "2d", 0, 0.5, 0.5], ["Ac", "4h", 0, 0.1665, 0.5], ["S", "4i", 0.2502, 0, 0.6912], ["S", "8j", 0.2201, 0.3432, 0.6899]], "relaxed_in": "r²SCAN+rVV10", "starting_structure": "a calculated one from the Alexandria database"}, "ground_state": {"method": "r²SCAN+rVV10", "program": "our DFT code", "energy_above_hull_meV_per_atom": 16, "magnetic_order": "none"}, "notes_on_the_results": {"notes": ["Part of Y 4d lies far down, among the s bands, which pull its lower mark down to −10.5 eV, and can pull its centre too, which comes out at −2.21 eV, so neither is given as a value.", "Part of Ac 6d lies far down, among the s bands, which pull its lower mark down to −10.8 eV, and can pull its centre too, which comes out at −2.94 eV, so neither is given as a value.", "The highest energy at which Cs 5p holds most of the states is −7.27 eV, and the next band begins 4.90 eV above that."]}, "run_times": {"this_property": ["Our DFT code, r²SCAN+rVV10 single point with density of states (12 atoms, 48 k-points, 567-point k-mesh for the density of states): 75 s on 16 vCPUs (Intel Xeon)."]}}